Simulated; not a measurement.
{"conductor": "TiAl (L10)", "space_group": "P4/mmm (123)", "shape": "a free-standing (001) film with both faces ending in Al", "atoms_in_the_bare_cut's_repeat": "Al2Ti", "nominal_thickness_nm_at_r²SCAN's_lattice": 0.61, "series": ["The (001) films of TiAl (L10) with both faces ending in Al", "Conductors' bare films of about 0.7 nm in thickness"], "about": "The ballistic conductance counts the channels that are open along the current, with the atoms at rest. It's the most that this perfect periodic structure could pass, with ideal contacts, and isn't a resistivity: a real line conducts far less once it's longer than a mean free path, and roughness can scatter its surface's states most.", "method": "Plane-wave PAW DFT in VASP, in r²SCAN, PBEsol and RPBE, at 450 eV, with the datasets Al and Ti_pv, about 15 Å of vacuum and no dipole correction. The structure is r²SCAN's, and in PBEsol and RPBE it's scaled evenly to that method's own bulk volume, without being relaxed again. The self-consistent run, which gives the work function, has a Gaussian smearing of 0.06 eV, and k-points that span 60 Å or more. In its fixed potential we took the bands and their slopes at 274 k-points in r²SCAN, on a mesh that is 2 times as fine near the Fermi level. Our own script then continued each level linearly across its cell of that mesh, found the chemical potential at 300 K, and averaged the number of open channels over the electrons' energies. The bulk's values are calculated likewise, along the same direction. The nominal thickness is that of a layer that holds the conductor's atoms at the bulk's mean volume for an atom. The excess energy is at 0 K, over as much of the bulk crystal as its atoms make, with the rest as Al metal. That is a lower bound, as the conductor may form a richer compound before it can stand beside that element. 1 fΩ m² is 10⁻¹⁵ Ω m², and one quantum is 77.5 µS.", "structure_found_by": "It's a flat cut through the crystal. It keeps r²SCAN's bulk lattice along its plane, in the shortest repeat. PBEsol relaxed all its atoms, both as cut and from a shaken start with no symmetry. The shaken one ended no lower, to within 4 meV, so r²SCAN then relaxed the other. Longer repeats and other packings weren't searched, so it needn't be the lowest form, and a real film might reconstruct or break up. r²SCAN's relaxation has 0.1 eV of smearing, and k-points that span 40 Å or more. With those it also tried a start with parallel moments. No moment of 0.1 μB stayed that lowers the cell by 3 meV, so the final runs start with no spin.", "tests": "Our sums gave free electrons' exact conductance within 1% in one, two and three dimensions, but they can miscount at a node or a small gap, usually upwards, unless the mesh there is very fine. Several metals' bulk conductances are within about 1% of those that a second code, our DFT code, gave by another method, and CoSi's and CuAl2's within 3%. A finer mesh moved most tested bulks' by at most about 1%. In seven films, of Cu, Ru, Mo, NiAl, MoP, CoSi and NbAs, a cutoff of 600 eV, 5 Å more vacuum, denser k-points or a finer mesh for the bands moved r²SCAN's conductance by at most 1.1%, its excess energy by 0.4% and its work function by 0.03 eV (0.7%). ", "lab_check": "The conductance hasn't been checked against measurements. The work functions missed our check, on 24 clean faces of ten elements, in films of 1.5 nm or more, against Derry, Kern and Worth's recommended values (as arXiv:1902.07811 quotes them). On average r²SCAN's were 0.28 eV (5.9%) off, PBEsol's 0.20 eV (4.2%) and RPBE's 0.41 eV (8.7%), mostly too low, where our mark was 5%. Their changes between faces were 38 to 43% off, against a mark of 35%, though about 89% had the right sign.", "doubts": ["Its planes and directions are indexed in the four-atom, face-centred cell."], "results": {"r²SCAN": {"ballistic_conductance_along": {"[1-10]": {"in_quanta_of_2e2_over_h_per_nm_of_width": 2.56, "per_area_of_the_cross_section_per_fOhm_m2": 0.326, "the_bulk's_per_fOhm_m2": 0.841, "over_the_bulk's": 0.387, "quanta_with_the_chemical_potential_shifted_by_eV": {"-0.2": 4.89, "-0.1": 3.72, "+0.1": 2.25, "+0.2": 3.29}, "conductivity_over_the_bulk's_if_all_states_had_one_lifetime": 0.33}, "[100]": {"in_quanta_of_2e2_over_h_per_nm_of_width": 2.46, "per_area_of_the_cross_section_per_fOhm_m2": 0.312, "the_bulk's_per_fOhm_m2": 0.853, "over_the_bulk's": 0.366, "quanta_with_the_chemical_potential_shifted_by_eV": {"-0.2": 4.7, "-0.1": 3.59, "+0.1": 2.23, "+0.2": 3.23}, "conductivity_over_the_bulk's_if_all_states_had_one_lifetime": 0.33}}, "density_of_states_at_the_chemical_potential_per_eV_and_atom_of_the_conductor": 0.375, "the_bulk's_density_of_states": 0.778, "work_function_eV": 3.98, "excess_energy_eV_per_atom": 0.444, "excess_energy_per_nominal_surface_J_m2": 1.35}, "PBEsol": {"lengths_scaled_by": 0.9942, "ballistic_conductance_along": {"[1-10]": {"in_quanta_of_2e2_over_h_per_nm_of_width": 4.18, "per_area_of_the_cross_section_per_fOhm_m2": 0.534, "the_bulk's_per_fOhm_m2": 0.887, "over_the_bulk's": 0.602, "quanta_with_the_chemical_potential_shifted_by_eV": {"-0.2": 5.23, "-0.1": 4.71, "+0.1": 3.86, "+0.2": 4.21}, "conductivity_over_the_bulk's_if_all_states_had_one_lifetime": 0.525}, "[100]": {"in_quanta_of_2e2_over_h_per_nm_of_width": 3.97, "per_area_of_the_cross_section_per_fOhm_m2": 0.507, "the_bulk's_per_fOhm_m2": 0.895, "over_the_bulk's": 0.567, "quanta_with_the_chemical_potential_shifted_by_eV": {"-0.2": 4.8, "-0.1": 4.37, "+0.1": 3.7, "+0.2": 4.13}, "conductivity_over_the_bulk's_if_all_states_had_one_lifetime": 0.525}}, "density_of_states_at_the_chemical_potential_per_eV_and_atom_of_the_conductor": 0.604, "the_bulk's_density_of_states": 0.891, "work_function_eV": 4.07, "excess_energy_eV_per_atom": 0.449, "excess_energy_per_nominal_surface_J_m2": 1.38}, "RPBE": {"lengths_scaled_by": 1.0112, "ballistic_conductance_along": {"[1-10]": {"in_quanta_of_2e2_over_h_per_nm_of_width": 3.03, "per_area_of_the_cross_section_per_fOhm_m2": 0.381, "the_bulk's_per_fOhm_m2": 0.842, "over_the_bulk's": 0.452, "quanta_with_the_chemical_potential_shifted_by_eV": {"-0.2": 5.05, "-0.1": 3.88, "+0.1": 2.89, "+0.2": 3.94}, "conductivity_over_the_bulk's_if_all_states_had_one_lifetime": 0.391}, "[100]": {"in_quanta_of_2e2_over_h_per_nm_of_width": 2.89, "per_area_of_the_cross_section_per_fOhm_m2": 0.364, "the_bulk's_per_fOhm_m2": 0.849, "over_the_bulk's": 0.428, "quanta_with_the_chemical_potential_shifted_by_eV": {"-0.2": 4.66, "-0.1": 3.62, "+0.1": 2.83, "+0.2": 3.9}, "conductivity_over_the_bulk's_if_all_states_had_one_lifetime": 0.391}}, "density_of_states_at_the_chemical_potential_per_eV_and_atom_of_the_conductor": 0.5, "the_bulk's_density_of_states": 0.905, "work_function_eV": 3.9, "excess_energy_eV_per_atom": 0.388, "excess_energy_per_nominal_surface_J_m2": 1.15}}, "agreement_on_the_conductance_per_area": {"[1-10]": {"range_across_methods_as_percent_of_their_mean": 50, "it_is": "below the bulk's in every method"}, "[100]": {"range_across_methods_as_percent_of_their_mean": 49, "it_is": "below the bulk's in every method"}}, "inside_the_film": {"about": "In r²SCAN. The shares of the conductance along [1-10] weigh each state by its projections on the atoms' spheres, which favour d orbitals.", "layers": 3, "spacings_of_the_top_layers_in_the_bulk_and_here_A": [[2.032, 1.891], [2.032, 1.891]], "percent_of_the_conductance_by_layer_from_the_top": [["Al", 10.8], ["Ti", 78.4], ["Al", 10.8]]}, "structure_in_r²SCAN": {"repeat_A": [[2.8119, 0.0, 0.0], [0.0, 2.8119, 0.0]], "currents'_directions": {"[1-10]": [1.0, 0.0, 0.0], "[100]": [0.707, 0.707, 0.0]}, "atoms_A": [["Al", 0.0, 0.0, 7.659], ["Ti", 1.406, 1.406, 9.55], ["Al", 0.0, 0.0, 11.441]]}, "run_times": ["r²SCAN relaxation of a bulk crystal, in VASP, 3 runs (1 to 2 atoms): 12 to 28 s each on 16 vCPUs (AMD EPYC).", "r²SCAN bands of a bulk crystal, in VASP (2 atoms): 629 s on 16 vCPUs (Intel Xeon).", "PBEsol relaxation of a bulk crystal, in VASP, 4 runs (1 to 2 atoms): 6 to 22 s each on 16 vCPUs (AMD EPYC).", "PBEsol bands of a bulk crystal, in VASP (2 atoms): 284 s on 16 vCPUs (AMD EPYC).", "RPBE relaxation of a bulk crystal, in VASP, 4 runs (1 to 2 atoms): 6 to 23 s each on 16 vCPUs (AMD EPYC).", "RPBE bands of a bulk crystal, in VASP (2 atoms): 62 s on 16 vCPUs (AMD EPYC).", "PBEsol relaxation of a film, in VASP, 2 runs (3 atoms): 27 to 41 s each on 16 vCPUs (AMD EPYC).", "r²SCAN relaxation of a film, in VASP (3 atoms): 91 s on 16 vCPUs (AMD EPYC).", "r²SCAN single point of a film, in VASP (3 atoms): 111 s on 16 vCPUs (AMD EPYC).", "r²SCAN bands of a film, in VASP (3 atoms): 185 s on 16 vCPUs (AMD EPYC).", "r²SCAN single point of a bulk crystal, in VASP, 2 runs (1 to 2 atoms): 20 to 59 s each on 16 vCPUs (AMD EPYC).", "PBEsol bands of a film, in VASP (3 atoms): 126 s on 16 vCPUs (Intel Xeon).", "PBEsol single point of a bulk crystal, in VASP, 2 runs (1 to 2 atoms): 5 to 29 s each on 16 vCPUs (AMD EPYC).", "RPBE bands of a film, in VASP (3 atoms): 110 s on 16 vCPUs (AMD EPYC).", "RPBE single point of a bulk crystal, in VASP, 2 runs (1 to 2 atoms): 16 to 37 s each on 16 vCPUs (AMD EPYC, Intel Xeon)."]}